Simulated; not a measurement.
{"formula": "Li4Np3S8", "space_group": "R-3m", "property": "refractive index and optical absorption", "method": {"name": "r²SCAN by independent particles, moved to HSE06's gap, without excitons, local fields, phonons or spin–orbit coupling", "program": "dft", "known_error": "We have no test on magnets, and in our tests on 54 other crystals with direct gaps over 1.2 eV, it missed the refractive index measured below the gap by 3% on average."}, "notes": ["Spin–orbit coupling, which is left out, splits a partly filled f shell, and may change the gap and this spectrum markedly.", "The onsets share the error of HSE06's gap. We have no test on such magnets, and in our tests on four magnetic dioxides of actinides HSE06 missed the measured gap by 0.3 eV on average.", "The remaining notes are on the crystal's structure and ground state.", "A partly filled 5f shell has several states in r²SCAN, and a calculation can end in one that is up to 0.1 eV per atom above the lowest, with another gap and another ranking of the magnetic orders.", "The ground state's moments on neptunium are the spins alone, without the orbital moments that spin–orbit coupling brings. The real moments on neptunium, and their order, may be quite different, or they may vanish.", "r²SCAN puts the filled 5f levels of neptunium too high and the empty ones too low, so the real gap may be much wider than r²SCAN's.", "With spin–orbit coupling a gap in r²SCAN is usually too narrow, so it needn't be nearer the real one than the gap without.", "r²SCAN can choose the wrong magnetic order, or give one to a crystal that really has none."], "caution": "Some of these results are doubtful; see the notes after them.", "structure": {"cell": {"a": 7.891, "c": 19.399}, "sites": [["Li", "3a", 0, 0, 0], ["Li", "3b", 0, 0, 0.5], ["Li", "6c", 0, 0, 0.365], ["Np", "9d", 0.5, 0, 0.5], ["S", "6c", 0, 0, 0.2425], ["S", "18h", 0.1631, 0.8369, 0.0906]], "relaxed_in": "r²SCAN", "starting_structure": "a calculated one from the Alexandria database"}, "values": {"refractive_index_at_long_wavelengths": 2.3, "electronic_permittivity": 5.28, "refractive_index_at_589_nm": 2.46, "refractive_index_at_589_nm_by_polarisation": {"across c": 2.56, "along c": 2.27}, "birefringence_at_long_wavelengths": 0.224, "birefringence_at_589_nm": 0.322, "abbe_number": null, "onset_of_direct_absorption_at_1_per_μm_eV": 2.53, "onset_above_band_gap_eV": 0.15, "onset_of_direct_absorption_at_10_per_μm_eV": 3.08, "direct_absorption_at_589_nm_per_μm": 0, "efficiency_of_an_ideal_solar_cell_0.5_μm_thick_by_direct_absorption_percent": 11.4}, "ground_state": {"method": "r²SCAN", "program": "dft", "energy_above_hull_meV_per_atom": 57, "magnetic_order": "antiferromagnetic"}, "notes_on_the_results": {"notes": ["Every transition is moved up by 1.25 eV, which makes the least direct gap 2.44 eV, as in HSE06. The band gap in HSE06 is 2.38 eV, and without phonons nothing is absorbed between the two.", "The transition across r²SCAN's least direct gap is forbidden or nearly so: its Kane energy 2|p|²/m is under 0.01 eV. The first transition at that point whose mean Kane energy is 1 eV or more lies 2.60 eV higher.", "Some polarisation reaches 1 per μm at 2.49 eV, and at 2.60 eV all of them do, a spread of 0.11 eV. By axis, it is first reached at 2.51 eV across c and 2.59 eV along c.", "Up to 9 eV, the mean ε₂, smoothed by 0.1 eV, has a peak of 5.2 at 5.5 eV.", "The mean index rises by 0.2702 from 656 to 486 nm, for an Abbe number of 5.4, which doesn't count, since the crystal absorbs at or near those wavelengths.", "Sunlight (AM1.5G) offers 7.8 mA/cm² above the band gap of 2.38 eV, of which a film 500 nm thick on a mirror, with no reflection at its front, absorbs 6.0 by direct transitions. With only the radiative loss of a perfect absorber with that gap, a film's efficiency would be 11.4%. That is as uncertain as the absorption near the edge.", "The shift exceeds the gap that it corrects, so the strength of the absorption near the edge is uncertain. Where that absorption is strong, the index is uncertain too, even at long wavelengths. In a magnet one shift for all transitions is crude, and those within an ion's own shell, which colour many such crystals, are missing. Its magnetic order, with its orbitals, has less symmetry than the given structure, and so adds to any difference between polarisations. Domains, or warmth, would average that part out. With Np, spin–orbit coupling could lower the edge by anything from almost nothing to about 1.2 eV, and no value from this spectrum is corrected for that. If p, d or f levels of Np form a band edge, spin–orbit coupling mixes them, which can brighten a weak or forbidden transition, though not one that parity forbids, and can shrink the spread between polarisations. r²SCAN misplaces the f levels of Np, so the transitions from or to them are unreliable.", "The order of its spins splits polarisations that the given structure makes alike, so the spread of the onsets is unsure, and the birefringence may owe something to that order.", "The remaining notes are on the crystal's structure and ground state.", "In its magnetic order, a distortion shifts atoms by up to 0.01 Å, which is averaged out in the structure that is given."]}, "run_times": {"this_property": ["HSE06 single point with band energies, 2 runs (30 atoms, 12 k-points, bands at 9 k-points, spin-polarised): 17 to 26 min each on 32 vCPUs (Intel Xeon).", "PBEsol+U single point, 2 runs (30 atoms, 4 k-points, spin-polarised): 54 s to 2.0 min each on 4 vCPUs (Intel Xeon).", "PBEsol+U single point (30 atoms, 4 k-points, spin-polarised): 1.9 min on 16 vCPUs (Intel Xeon).", "PBEsol+U search for the lowest filling of the orbitals (30 atoms, 4 k-points, spin-polarised, light settings): 18 min on 4 vCPUs (Intel Xeon).", "r²SCAN single point with independent-particle optics, 2 runs (30 atoms, 60 k-points, spin-polarised): 7.0 min (1 k-point for the optics, 116 empty bands) and 59 min (201 empty bands, k·p interpolation between the k-points) on 16 vCPUs (Intel Xeon).", "Together these used 43 vCPU-hours."]}}